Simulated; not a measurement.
{"material": "amorphous Ta₅₄Nb₄₆ oxide", "nominal_atomic_percent": {"Nb": 13.14, "O": 71.43, "Ta": 15.43}, "how_its_cells_were_made": "The learned potential PET-MAD-S 1.6 cooled 6 melts of about 98 atoms (starting temperature 3800 to 4400 K) at 83 to 97 K/ps, with its pressure corrected to DFT's, to 45% of their starting temperature, and then to 300 K in a few ps. VASP, in r²SCAN+rVV10 without spin, then relaxed each glass's atoms and volume at 0 K. Springs kept the hot anions from pairing. So fast a quench leaves more disorder than a real glass has, and the composition may really crystallise or unmix.", "cell": "Number 1 of 6. One cell's values scatter about the glass's.", "atoms_in_the_cell": {"Nb": 13, "O": 70, "Ta": 15}, "structure": {"method": "A learned potential's quench, last relaxed in r²SCAN+rVV10 by our DFT code.", "cubic_cell_side_angstrom": 11.17, "positions_angstrom": {"Nb": [[0.04, 9.3, 6.45], [9.04, 10.84, 10.71], [5.88, 8.54, 0.15], [4.55, 6.88, 6.03], [4.61, 5.29, 1.06], [4.3, 1.03, 9.88], [1.58, 5.35, 10.05], [4.26, 3.76, 7.58], [7.66, 2.3, 8.3], [5.23, 9.17, 3.7], [1.67, 8.36, 3.99], [9.96, 4.24, 0.73], [3.23, 4.45, 4.15]], "O": [[7.44, 9.69, 6.81], [8.23, 7.52, 8.9], [4.69, 5.55, 7.47], [0.36, 4.11, 10.59], [6.2, 10.57, 4.44], [10.21, 8.95, 10.17], [10.77, 8.73, 3.86], [6.02, 3.24, 7.6], [1.58, 3.62, 4.32], [5.84, 1.04, 10.89], [4.14, 2.93, 3.45], [1.58, 9.89, 11.07], [1.56, 0.53, 2.17], [3.11, 4.93, 10.97], [9.18, 0.65, 3.38], [9.6, 8.21, 6.6], [6.05, 8.7, 2.18], [2.2, 9.07, 2.38], [4.24, 10.7, 2.81], [1.43, 9.83, 5.26], [2.72, 5.74, 5.61], [8.66, 3.65, 7.52], [7.75, 9.49, 11.04], [1.09, 6.96, 11.02], [5.65, 1.56, 5.44], [9.78, 7.72, 1.36], [0.26, 1.17, 4.28], [1.02, 6.75, 3.3], [3.22, 0.76, 4.76], [2.91, 8.3, 9.45], [7.22, 7.09, 0.29], [8.26, 0.98, 0.62], [8.24, 7.02, 3.4], [7.51, 2.87, 10.0], [0.84, 7.5, 5.91], [5.71, 7.79, 7.28], [3.33, 5.35, 2.49], [10.44, 5.29, 2.06], [0.8, 6.79, 8.63], [3.21, 7.8, 7.02], [6.2, 1.69, 2.43], [9.47, 5.7, 10.7], [3.42, 3.18, 6.03], [8.03, 1.19, 6.35], [8.84, 0.68, 9.18], [6.01, 5.6, 2.38], [4.73, 6.99, 0.28], [3.18, 1.01, 0.2], [5.48, 3.73, 0.51], [1.22, 1.61, 6.9], [10.75, 2.54, 1.51], [7.79, 6.14, 6.21], [5.67, 8.88, 9.48], [10.22, 10.88, 6.19], [9.87, 2.96, 5.25], [7.8, 4.35, 4.44], [10.47, 10.92, 0.86], [2.31, 4.81, 8.26], [10.07, 5.84, 4.66], [3.83, 2.67, 9.11], [6.13, 0.81, 8.23], [6.06, 7.66, 4.79], [3.68, 10.75, 8.92], [10.95, 4.93, 6.83], [0.75, 9.44, 8.14], [4.71, 10.15, 6.7], [5.03, 5.34, 4.82], [3.66, 8.13, 4.42], [4.39, 9.74, 0.45], [8.24, 3.65, 1.24]], "Ta": [[6.88, 5.91, 4.01], [6.88, 2.34, 0.79], [1.81, 1.87, 5.29], [1.03, 8.53, 9.89], [9.22, 4.66, 5.83], [1.27, 5.98, 6.96], [6.29, 0.01, 6.53], [4.22, 8.99, 8.24], [10.89, 0.91, 2.29], [7.84, 7.84, 7.16], [4.89, 1.2, 3.81], [8.93, 7.49, 10.85], [9.54, 1.12, 5.14], [10.21, 7.06, 3.14], [2.79, 10.54, 1.21]]}}, "density": {"method": "The volume that VASP's r²SCAN+rVV10 gave after the learned potential's quench.", "known_error": "It was 4% from the measured density (root mean square) in 45 oxide glasses and dense films.", "g_per_cm3": 6.01}, "thermal_conductivity": {"method": "Calculated by the harmonic theory of Allen and Feldman, in r²SCAN+rVV10 without spin, by our plane-wave PAW DFT code. That relaxed the cell's atoms again at its volume, to 0.003 eV/Å, and found its force constants by perturbation theory, at 500 eV and Γ. They were interpolated to 4×4×4 wavevectors, with the long-ranged forces of the Born charges. A mode's diffusivity sums its couplings to the others by the heat flux, and we gave that sum's delta function a Gaussian's standard deviation of 1.1 meV, which is four spacings of the lower half of the modes. The modes have Bose–Einstein statistics, and the structure is frozen at every temperature. Anharmonicity, the long free paths of sound waves, any electrons' heat and a film's interfaces are left out.", "known_error": "It usually reads low, and it failed its check on films. For about 55 bulk oxide glasses at room temperature, it gave a median 0.8 of the measured value, and 0.65 to 1.1 for eight in ten. About a quarter of those were measured as diffusivities, which we multiplied by our own heat capacities. For 19 oxide and nitride films the median was 0.8 too, but that range was 0.5 to 1.6, and it predicted the changes between one laboratory's films no better than assuming none. In–Zn and In–Ga–Zn oxides read 0.45 to 0.75, and no oxide of Hf or Zr could be checked. Other temperatures are nearly unchecked, and the cold values can be much lower still, as Si₃N₄'s was at 100 K.", "at_300_k_w_per_m_k": 0.693, "along_x_y_and_z_at_300_k_w_per_m_k": [0.674, 0.698, 0.707], "by_temperature_w_per_m_k": {"100 K": 0.371, "150 K": 0.497, "200 K": 0.584, "250 K": 0.647, "300 K": 0.693, "400 K": 0.754, "500 K": 0.791, "600 K": 0.813}}, "dielectric_response": {"method": "Perturbation theory in r²SCAN+rVV10 by our DFT code, on a shifted 2×2×2 mesh, with the ions' part from the harmonic modes at Γ. One soft mode can dominate that part in a cell.", "known_error": "These weren't themselves checked against measurements. In 356 oxide cells both constants were a median 2% above those of a method in VASP, whose static constant erred by about 25% against measured oxides. That one was 1.6 to 1.8 times too high for five of nine films with much La or Zr, and only 0.4 to 0.6 of the four highest measured constants, those of Nb₂O₅, SrTa₂O₆, LaLuO₃ and a bismuth borate.", "electronic_dielectric_constant": 4.48, "static_dielectric_constant": 25.7, "mean_born_charges_e": {"Nb": 6.23, "O": -2.57, "Ta": 6.6}}, "run_times": ["r²SCAN+rVV10 relaxation, perturbation theory with a field and Allen–Feldman sums in our DFT code (98 atoms): 490 s on 16 vCPUs (AMD EPYC)."]}